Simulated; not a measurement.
{"formula": "HfCuGeAs", "space_group": "P4/nmm", "property": "orbital make-up of the electronic states", "method": {"name": "r²SCAN, with Löwdin's projections of the states", "program": "our DFT code", "known_error": "In our tests on 61 crystals, our DFT code and VASP agreed within 0.05 eV on a centre and 1 point on a share nine times in ten, but another choice of orbitals often changes a share by 10 to 60% of itself, and typically moves a centre by 0.1 eV, or by 0.3 for an early metal's d and 0.7 for a metal's p."}, "notes": ["Our DFT code projects the states on free atoms' orbitals, made orthogonal by Löwdin's method, and our own script averages over energy, so counts and shares are approximate.", "A shell's centre is the mean energy of the middle 80% of its filled states, over all its element's atoms, and its marks are the means around their 10% and 90% points. Its count includes its share of the bonds, so a formally empty shell has one too.", "Energies are from the Fermi level, and states are counted down to −12 eV, or −17 for Hf 5d, Ge 4s, Ge 4p, As 4s and As 4p. A shell may have gaps between its marks, so its centre is a mean and needn't be a level. Weight in a distant band can pull a mark far out, and the centre too.", "Densities of states are of both spins, and are converged to about 5%, except beside narrow peaks and in dips. Those at the Fermi level are averaged over about 0.1 eV, so beside a steep edge they take in its tail.", "The rest of the states lies in shells that aren't named, such as most elements' outer s, or in no orbital, as between the atoms. Most metals' empty p shells aren't projected on, so their neighbours' counts and shares take in part of that weight.", "These states are calculated without spin–orbit coupling, which would split Hf 5d."], "values": {"filled_shells": {"Hf 5d": {"electrons_per_atom": 3.2, "centre_eV": -3.46, "lower_mark_eV": null, "upper_mark_eV": -1.1}, "Cu 3d": {"electrons_per_atom": 9.7, "centre_eV": -3.82, "lower_mark_eV": -5.2, "upper_mark_eV": -2.5}, "Ge 4s": {"electrons_per_atom": 1.3, "centre_eV": -9.19, "lower_mark_eV": -12.4, "upper_mark_eV": -4.1}, "Ge 4p": {"electrons_per_atom": 2.8, "centre_eV": -4.06, "lower_mark_eV": null, "upper_mark_eV": -1.4}, "As 4s": {"electrons_per_atom": 1.5, "centre_eV": -12.46, "lower_mark_eV": -13.5, "upper_mark_eV": -8.0}, "As 4p": {"electrons_per_atom": 4.0, "centre_eV": -4.53, "lower_mark_eV": -6.9, "upper_mark_eV": -1.6}}, "states_at_the_fermi_level_per_eV_per_atom": 0.13, "mean_states_per_eV_per_atom_in_ranges_from_the_fermi_level": {"−1.5 to 0 eV": 0.24, "−0.3 to 0 eV": 0.085, "0 to 0.3 eV": 0.17, "0 to 1.5 eV": 0.34}, "shares_at_the_fermi_level_percent": {"Hf 5d": 47, "Ge 4p": 21, "As 4p": 14, "Cu 3d": 6, "Ge 4s": 4, "As 4s": 1, "the rest": 7}, "states_at_the_fermi_level_per_eV_per_atom_of_its_element": {"Hf 5d": 0.24, "Cu 3d": 0.03, "Ge 4s": 0.02, "Ge 4p": 0.11, "As 4s": 0.003, "As 4p": 0.073}}, "structure": {"origin_choice": 2, "cell": {"a": 3.688, "c": 9.619}, "sites": [["Hf", "2c", 0.25, 0.25, 0.2756], ["Cu", "2a", 0.75, 0.25, 0], ["Ge", "2b", 0.75, 0.25, 0.5], ["As", "2c", 0.25, 0.25, 0.8229]], "relaxed_in": "r²SCAN", "starting_structure": "a calculated one from the Materials Project"}, "ground_state": {"method": "r²SCAN", "program": "our DFT code", "energy_above_hull_meV_per_atom": 19, "magnetic_order": "none"}, "notes_on_the_results": {"notes": ["Part of Hf 5d lies far down, among the s bands, which pull its lower mark down to −9.1 eV, so that isn't given as a value.", "Part of Ge 4p lies far down, among the s bands, which pull its lower mark down to −9.7 eV, so that isn't given as a value.", "Within 1.5 eV of the Fermi level the density of states, per eV and atom and averaged over about 0.1 eV, is highest (0.53) at +0.95 eV. Within 1.5 eV of the Fermi level it is lowest (0.081) at −0.10 eV."]}, "run_times": {"this_property": ["Our DFT code, r²SCAN single point with density of states (8 atoms, 400 k-points, 2,268-point k-mesh for the density of states): 18 s on 16 vCPUs (AMD EPYC)."]}}